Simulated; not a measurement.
{"formula": "Ba4Ti3O10", "space_group": "I4/mmm", "property": "Seebeck coefficient against doping and temperature", "of": {"carriers": "holes"}, "method": {"name": "Boltzmann equation at a constant relaxation time, on r²SCAN's bands with spin–orbit coupling", "program": "The DFT code and BoltzTraP2 26.3.1", "known_error": "In our only tests with gaps over 1 eV in r²SCAN, on three oxides and TiCoSb, whose gaps reach 2.2 eV, it fell short of all 14 measured coefficients, typically by a third. Our checks add no k-points between the lines that a note describes, so a value can occasionally be off by several times what they show, above all where many bands cross near an edge, as in a supercell."}, "notes": ["Each mass is that of one parabolic band with as many holes and the same conductivity or Seebeck coefficient.", "While one sign of carrier conducts, the coefficient depends on how the relaxation time changes with energy, and not on its length. The second set of values has scattering in proportion to the density of states, which in doped crystals missed measurements by more, nearly always falling short, and sometimes had the wrong sign.", "Doping only moves the Fermi level in the static crystal's bands, which is crude at 10²¹ per cm³. Phonon drag and polarons are left out, and whether the crystal can be so doped or so heated isn't calculated.", "The remaining notes are on the crystal's structure and ground state.", "The gap in r²SCAN is typically 20 to 30% too narrow, by our tests."], "caution": "Some of these results are doubtful; see the notes after them.", "values": {"net_doping_per_cm3": [1e+18, 1e+19, 1e+20, 1e+21], "seebeck_coefficient_microvolt_per_K": {"300 K": [663, 466, 283, 154], "600 K": [798, 600, 403, 217], "900 K": [843, 644, 446, 251]}, "seebeck_coefficient_with_scattering_by_density_of_states_microvolt_per_K": {"300 K": [565, 367, 170, 24], "600 K": [688, 490, 294, 127], "900 K": [759, 561, 364, 182]}, "seebeck_coefficient_by_axis_microvolt_per_K": {"a": {"300 K": [661, 464, 281, 152], "600 K": [795, 597, 401, 214], "900 K": [841, 642, 444, 249]}, "c": {"300 K": [null, null, null, null], "600 K": [null, null, null, null], "900 K": [null, null, null, null]}}, "conductivity_over_relaxation_time_1e18_per_ohm_m_s": {"300 K": [0.011, 0.11, 1.1, 7.9], "600 K": [0.008, 0.08, 0.79, 7.4], "900 K": [0.0072, 0.072, 0.71, 6.9]}, "conductivity_over_relaxation_time_by_axis_1e18_per_ohm_m_s": {"a": {"300 K": [0.017, 0.17, 1.6, 12], "600 K": [0.012, 0.12, 1.2, 11], "900 K": [0.01, 0.1, 1.0, 9.9]}, "c": {"300 K": [null, null, null, null], "600 K": [null, null, null, null], "900 K": [null, null, null, null]}}, "fermi_level_below_the_valence_band_top_eV": {"300 K": [-0.13, -0.07, -0.01, 0.07], "600 K": [-0.34, -0.22, -0.1, 0.03], "900 K": [-0.57, -0.39, -0.21, -0.02]}, "conductivity_mass_in_electron_masses": {"300 K": [2.5, 2.5, 2.6, 3.6], "600 K": [3.5, 3.5, 3.5, 3.8], "900 K": [3.9, 3.9, 4.0, 4.1]}, "seebeck_mass_in_electron_masses": {"300 K": [3.7, 3.8, 4.1, 6.3], "600 K": [5.3, 5.3, 5.3, 5.5], "900 K": [5.0, 5.0, 5.0, 4.9]}, "highest_power_factor_over_relaxation_time_1e10_W_per_m_K2_s": {"300 K": 19, "600 K": 35, "900 K": 44}, "doping_at_that_power_factor_per_cm3": {"300 K": 1e+21, "600 K": 1e+21, "900 K": 1e+21}, "seebeck_coefficient_at_that_power_factor_microvolt_per_K": {"300 K": 154, "600 K": 217, "900 K": 251}, "gap_of_these_bands_eV": 2.15}, "structure": {"cell": {"a": 4.002, "c": 29.332}, "sites": [["Ba", "4e", 0, 0, 0.2987], ["Ba", "4e", 0, 0, 0.4325], ["Ti", "2a", 0, 0, 0], ["Ti", "4e", 0, 0, 0.1373], ["O", "4c", 0, 0.5, 0], ["O", "4e", 0, 0, 0.0679], ["O", "4e", 0, 0, 0.2033], ["O", "8g", 0, 0.5, 0.1369]], "relaxed_in": "r²SCAN", "starting_structure": "a guess, made by putting other elements into another crystal's structure, and relaxing or resizing it with learned potentials"}, "ground_state": {"method": "r²SCAN", "program": "dft", "energy_above_hull_meV_per_atom": 7, "magnetic_order": "none"}, "notes_on_the_results": {"notes": ["The bands have a gap of 2.15 eV, against a gap of 2.15 eV without spin–orbit coupling.", "The sums count the calculated bands' states within 1.2 eV of the band edges, with BoltzTraP2's limit on the Fermi function's argument (fd._FD_XMAX) set to 60. For the second set, our script finds the mean squared velocity at each energy in bins of 0.005 meV, on up to eight randomly shifted k-meshes.", "BoltzTraP2 interpolated the bands from 145 k-points that symmetry leaves distinct, and misses further points near the edges by about 3 meV. The crystal's lattice planes lie up to 14.7 Å apart, so each k-point near a band edge was put on a line of 12 across the zone, at right angles to those planes. As a check, the sums were repeated with lines of half as many, and with a Fourier series that is smoother from one line to the next, each time with other random shifts. That changes the given tables of Seebeck coefficients and conductivities by 1% or less, with a coefficient's size taken as at least 86 μV/K and at most 500. Any that it changes by over 5%, or doesn't give, is null, as is an axis's coefficient wherever its conductivity is. So is any mass or power factor that rests on one, or itself changes by over 10%, or whose best doping isn't settled.", "The values without an axis are for grains of all orientations side by side. It can conduct under 5% as well along c as it does at best, so the coefficient there is of little use.", "The highest power factor is sought among the dopings of 10¹⁷ to 10²¹ per cm³ that give the coefficient the carriers' own sign, and leave the Fermi level within 0.5 eV of the gap. At 300, 600 and 900 K it is still rising at one of those limits."]}, "run_times": {"this_property": ["r²SCAN+SOC single point with band energies, 2 runs (17 atoms, 49 k-points): 17 s (bands at 30 k-points) and 18 s (bands at 53 k-points) on 16 vCPUs (AMD EPYC).", "r²SCAN+SOC single point with band energies (17 atoms, 49 k-points, bands at 108 k-points): 60 s on 16 vCPUs (Intel Xeon).", "BoltzTraP2, band interpolation and Boltzmann transport, 3 runs (17 atoms, 18 bands): from 12 s (80 irreducible k-points) to 15 s (145 irreducible k-points) on 4 vCPUs (Intel Xeon), summing to 41 s.", "Together these used 28 vCPU-minutes."]}}